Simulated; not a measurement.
{"material": "amorphous Zr₅₅Hf₄₅ oxide", "family": "amorphous high-κ oxides", "design": {"base": "Hf", "second": "Zr", "second_percent": 55, "third": null, "third_percent": 0, "fourth": null, "fourth_percent": 0, "nitrogen": 0}, "nominal_atomic_percent": {"Hf": 15.0, "O": 66.67, "Zr": 18.33}, "method": "One cell of this glass, which learned potentials quenched from the melt and DFT then relaxed. One cell's values scatter about the glass's. Springs kept the hot anions from pairing. So fast a quench leaves more disorder than a real glass has, and the composition may really crystallise or unmix. VASP then calculated the cells in r²SCAN+rVV10 at one k-point, without spin. A cell counts as relaxed if no force is over 0.15 eV/Å. A learned potential proposes how the ions follow a strain or a field, and directions in which it slides are pinned. That can leave one cell's modulus a fifth too high. The moduli are Voigt's averages, an upper bound. Neighbours are counted within 1.32 times the cation's usual distance to its three nearest anions, and their means are over the cations. The mean bond length averages each kind of bond's median. The formation energy is from the elements' crystals and molecules, whose runs had their own cutoff and k-meshes, with no correction. The electrons' responses are plain r²SCAN's. The spectrum is of independent electrons on a finer mesh, with the empty bands raised by HSE06's shift. Tauc's line is fitted where α is 30,000 to 200,000 per cm, and no gap is given where it ends well below the cells' lowest transitions. The index is at 633 nm, from ε∞ in a finite field, with that spectrum's dispersion.", "check_against_measurements": {"summary": "Against measurements on dense films and bulk glasses of oxides and oxynitrides, this method's mean error, and its root-mean-square error in a change, were: density 1% low and 5% (45 cases); Young's modulus 18% low and 21% (29 cases); index 1% high and 3% (34 cases); dielectric constant κ 3% low and 37% (76 cases); Tauc gap 13% low and 23% (31 cases, and 1 with no value). Over amorphous materials of all sorts, they were 1% high and 2% for 50 bond lengths, and 1% high and 13% for 53 coordination numbers. No formation energy or thermal conductivity was compared.", "properties": {"density": {"bar": "met", "least_change_taken_as_resolved": "12%"}, "Young's modulus": {"bar": "missed, with an error in a change of 21% (23% among films), against a bar of 11% and 64% for predicting no change", "least_change_taken_as_resolved": "26%"}, "refractive index": {"bar": "missed, with an error in a change of 4.1% among films, against a bar of 3.5% and 19% for predicting no change", "least_change_taken_as_resolved": "7%"}, "dielectric constant κ": {"bar": "missed, with an error in a change of 37% (45% among films), against a bar of 15% and 90% for predicting no change", "least_change_taken_as_resolved": "57%"}, "Tauc gap": {"bar": "missed, with an error in a change of 23%, against a bar of 9% and 39% for predicting no change", "least_change_taken_as_resolved": "26%"}, "mean bond length": {"bar": "missed, with an error in a change of 2.7% among films, against a bar of 2% and 22% for predicting no change", "least_change_taken_as_resolved": "4%"}, "mean coordination number": {"bar": "missed, with an error in a change of 13% (15% among films), against a bar of 10% and 69% for predicting no change", "least_change_taken_as_resolved": "17%"}}}, "known_limit": "In the comparison with measurements, five of nine films with much La or Zr had a calculated κ of 1.6 to 1.8 times the measured one, though two of LaLuO₃ had a third too little. So a rise in κ that comes from adding either may not be real.", "atoms_in_the_cell": {"Hf": 15, "O": 66, "Zr": 18}, "density_g_per_cm3": 7.245, "youngs_modulus_gpa": 143.341, "mean_coordination": 6.485, "mean_bond_length_angstrom": 2.122, "formation_energy_ev_per_atom": -3.688, "static_dielectric_constant": 21.966, "refractive_index": 2.14, "tauc_gap_ev": 5.148, "bulk_modulus_gpa": 147.567, "shear_modulus_gpa": 53.561, "electronic_dielectric_constant": 4.433, "hse06_gap_between_levels_at_gamma_ev": 4.972, "failures": [], "structure_from_the_learned_potential": {"cubic_cell_side_angstrom": 10.751, "positions_angstrom": {"Hf": [[6.057, 1.324, 5.763], [10.522, 7.86, 5.171], [5.874, 6.239, 2.328], [4.322, 3.209, 0.307], [1.895, 5.32, 10.096], [5.415, 8.701, 7.743], [3.399, 3.249, 6.957], [2.868, 1.736, 3.336], [0.892, 1.36, 6.333], [5.666, 0.606, 2.098], [7.971, 8.796, 2.125], [8.788, 3.022, 6.785], [0.549, 10.285, 2.701], [0.536, 2.854, 1.156], [4.898, 5.404, 8.849]], "O": [[7.585, 1.623, 2.325], [3.552, 8.255, 4.232], [9.222, 9.626, 10.013], [5.3, 7.372, 9.241], [10.32, 1.502, 0.134], [7.81, 0.779, 9.151], [6.993, 7.61, 3.485], [2.244, 3.467, 0.269], [6.896, 10.194, 3.481], [1.626, 1.082, 1.697], [0.909, 9.898, 9.264], [3.881, 5.322, 10.63], [2.004, 10.34, 6.499], [5.855, 4.409, 1.334], [1.651, 3.361, 2.947], [7.577, 8.763, 7.681], [6.244, 7.172, 6.407], [6.724, 7.58, 0.959], [4.848, 5.94, 4.13], [3.624, 8.241, 6.863], [9.114, 9.112, 4.119], [5.987, 1.688, 0.267], [10.553, 3.177, 5.658], [10.443, 9.006, 7.008], [2.796, 4.816, 8.41], [7.928, 10.653, 5.876], [8.373, 5.484, 1.212], [6.97, 2.2, 7.366], [4.201, 10.186, 1.215], [4.625, 5.261, 6.817], [10.657, 0.728, 4.291], [9.341, 10.533, 2.017], [2.378, 4.659, 5.775], [6.981, 5.343, 8.909], [10.714, 4.654, 0.106], [8.211, 3.066, 0.169], [1.843, 2.304, 7.725], [10.398, 5.997, 4.01], [5.005, 3.383, 9.069], [9.837, 1.195, 7.261], [0.85, 8.494, 3.552], [8.759, 7.239, 5.83], [4.555, 1.347, 7.184], [7.117, 4.921, 3.551], [5.139, 3.155, 5.403], [7.787, 2.293, 4.886], [1.233, 7.176, 9.228], [9.643, 7.795, 1.439], [2.475, 2.18, 5.255], [5.546, 9.869, 5.989], [1.277, 6.514, 1.129], [4.347, 2.255, 2.119], [1.366, 9.2, 1.072], [7.87, 4.844, 6.414], [9.269, 6.795, 9.258], [9.483, 3.952, 8.357], [3.649, 1.395, 10.042], [3.334, 9.122, 9.517], [1.418, 7.252, 6.176], [2.224, 6.075, 3.678], [4.276, 7.424, 1.585], [2.356, 10.579, 3.709], [4.684, 0.739, 4.119], [5.647, 10.067, 9.168], [9.883, 3.733, 2.485], [6.863, 10.072, 0.906]], "Zr": [[9.043, 10.217, 8.034], [10.666, 8.301, 10.414], [2.503, 10.616, 10.519], [2.459, 7.625, 2.472], [8.039, 6.651, 7.625], [7.304, 8.7, 5.235], [10.196, 5.858, 1.952], [6.155, 4.876, 5.339], [1.747, 8.642, 7.822], [3.565, 9.945, 5.232], [3.311, 6.503, 5.453], [0.901, 4.396, 4.481], [7.727, 3.666, 2.11], [8.71, 4.773, 9.95], [8.637, 0.619, 4.024], [8.419, 0.925, 0.289], [5.248, 8.756, 0.124], [5.775, 1.381, 8.968]]}}, "structure_relaxed_by_dft": {"cubic_cell_side_angstrom": 10.72, "positions_angstrom": {"Hf": [[6.022, 1.328, 5.751], [10.452, 7.84, 5.135], [5.859, 6.199, 2.339], [4.338, 3.219, 0.329], [1.888, 5.309, 10.062], [5.263, 8.722, 7.776], [3.364, 3.231, 6.913], [2.882, 1.734, 3.32], [0.869, 1.35, 6.294], [5.664, 0.596, 2.099], [7.968, 8.751, 2.178], [8.76, 3.03, 6.775], [0.576, 10.282, 2.617], [0.566, 2.855, 1.155], [4.88, 5.379, 8.821]], "O": [[7.564, 1.599, 2.343], [3.554, 8.209, 4.171], [9.185, 9.608, 9.959], [5.324, 7.343, 9.231], [10.308, 1.467, 0.189], [7.81, 0.825, 9.13], [6.934, 7.574, 3.514], [2.262, 3.469, 0.267], [6.855, 10.158, 3.496], [1.671, 1.097, 1.657], [0.926, 9.854, 9.255], [3.883, 5.324, 10.597], [1.976, 10.297, 6.421], [5.868, 4.378, 1.357], [1.674, 3.348, 2.933], [7.468, 8.751, 7.672], [6.159, 7.149, 6.409], [6.771, 7.515, 0.983], [4.788, 5.876, 4.093], [3.571, 8.179, 6.76], [9.037, 9.076, 4.134], [5.998, 1.665, 0.284], [10.51, 3.169, 5.638], [10.381, 9.008, 6.987], [2.799, 4.766, 8.389], [7.882, 10.63, 5.892], [8.38, 5.47, 1.259], [6.945, 2.205, 7.338], [4.217, 10.126, 1.159], [4.571, 5.233, 6.792], [10.641, 0.722, 4.247], [9.307, 10.478, 2.043], [2.322, 4.627, 5.741], [6.967, 5.322, 8.923], [10.695, 4.64, 0.116], [8.219, 3.056, 0.232], [1.819, 2.278, 7.698], [10.3, 6.011, 4.009], [5.055, 3.387, 9.089], [9.79, 1.203, 7.223], [0.824, 8.5, 3.52], [8.7, 7.236, 5.857], [4.531, 1.348, 7.182], [7.099, 4.917, 3.575], [5.106, 3.151, 5.392], [7.775, 2.299, 4.865], [1.247, 7.146, 9.171], [9.644, 7.802, 1.446], [2.475, 2.141, 5.239], [5.494, 9.857, 6.015], [1.293, 6.529, 1.075], [4.367, 2.248, 2.122], [1.438, 9.172, 1.04], [7.829, 4.851, 6.434], [9.241, 6.796, 9.269], [9.463, 3.933, 8.364], [3.664, 1.403, 10.014], [3.385, 9.159, 9.191], [1.363, 7.208, 6.133], [2.151, 6.065, 3.624], [4.295, 7.396, 1.562], [2.374, 10.528, 3.634], [4.679, 0.732, 4.101], [5.688, 10.047, 9.211], [9.915, 3.747, 2.535], [6.881, 10.018, 0.937]], "Zr": [[8.948, 10.205, 7.969], [10.618, 8.266, 10.338], [2.56, 10.556, 10.42], [2.462, 7.642, 2.436], [7.963, 6.675, 7.648], [7.224, 8.669, 5.263], [10.21, 5.882, 1.944], [6.123, 4.89, 5.354], [1.719, 8.617, 7.75], [3.543, 9.895, 5.177], [3.263, 6.457, 5.414], [0.845, 4.389, 4.429], [7.767, 3.65, 2.185], [8.676, 4.748, 9.951], [8.614, 0.599, 4.027], [8.403, 0.906, 0.303], [5.347, 8.695, 0.151], [5.768, 1.385, 8.953]]}}, "run_times": ["melt and quench on the learned potential PET-MAD-S 1.6 (with VASP's single points, to correct its pressure), 4 runs (99 atoms): 7,047 to 10,570 s each on 4 vCPUs (AMD EPYC).", "r²SCAN+rVV10 relaxation in VASP, 6 runs (99 to 102 atoms): 249 to 1,304 s each on 16 vCPUs (AMD EPYC, Intel Xeon).", "r²SCAN response to a field in VASP, 4 runs (99 to 102 atoms): 1,124 to 2,703 s each on 16 vCPUs (AMD EPYC, Intel Xeon).", "r²SCAN+rVV10 force constants in VASP, 4 runs (99 to 102 atoms): 477 to 981 s each on 16 vCPUs (AMD EPYC, Intel Xeon).", "r²SCAN+rVV10 elastic constants in VASP, 5 runs (99 to 102 atoms): 745 to 1,423 s each on 16 vCPUs (AMD EPYC, Intel Xeon).", "HSE06 levels in VASP, 4 runs (99 to 102 atoms): 217 to 410 s each on 16 vCPUs (AMD EPYC).", "r²SCAN optical spectrum in VASP, 4 runs (99 to 102 atoms): 616 to 945 s each on 16 vCPUs (AMD EPYC).", "melt and quench on the learned potential PET-MAD-S 1.6, 2 runs (102 atoms): 5,128 to 8,525 s each on 4 vCPUs (AMD EPYC, Intel Xeon).", "r²SCAN+rVV10 elastic constants in VASP, with no result: 856 s on 16 vCPUs (AMD EPYC)."]}